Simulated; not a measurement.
{"material": "amorphous SiO₂/largely crystalline HfO₂ with an oxide layer of 75% Yb and 25% In", "family": "dipole layers between amorphous silica and largely crystalline hafnia", "design": {"dopant": "Yb", "codopant": "In", "share": 25}, "added_cations_1e14_per_cm2": {"In": 1.81, "Yb": 5.44}, "method": "Learned potentials made this structure. NEP89 quenched the two films, and PET-MAD relaxed them, and then, with every mass set to 25 u, melted the middle of the stack at 5000 K, held it at 3200 K for 4.5 ps, cooled it to 1400 K in 9 ps and then to 100 K, and relaxed it. r²SCAN in VASP at 420 eV (PAW, Γ point, dipole correction) then relaxed it for up to 12 steps, towards 0.12 eV/Å. Atoms tagged 0 stayed where the potentials put them, and those tagged 2 moved as one body. A threshold shift is the vacuum step of a blank, which is the same stack with a layer of HfO₂, less this stack's. The learned potential is poor for open 4f shells, so it melted Lu in place of Yb, and only the DFT relaxation tells the two apart. There Yb is trivalent, with its 4f electrons held in the core, so their levels are left out of the gap. Our DFT code has no PAW file of Eu, Gd or Yb with 4f in the core, so VASP calculated these cells. The undoped ones are our DFT code's.", "check_against_measurements": "This method missed its check: for six elements, differences between mean shifts were 0.32 V off, where 0.25 was allowed and predicting no change gives 0.44. That supports a large change's direction, and not its size. The other quantities are unchecked. No measured shift was compared for In. No measured shift was compared for Yb.", "limits": "There is no silicon channel, gate metal or fixed charge, and the layer was put at the interface by hand. The potentials have no explicit long-range electrostatics. PET-MAD's energies favour large dipoles more than r²SCAN's do, so it probably exaggerates differences between layers. The slab's free faces can set its gap. The melt's height is fixed by an assumed volume for each oxide, which the added thickness mostly repeats.", "note": "This is one small glass. Its step scatters from glass to glass by 0.6 to 1.2 V, depending on the layer, so only the mean of many is a prediction. A state's shares are of its weight inside VASP's PAW spheres, and another division would give other shares.", "zero_of_the_shifts": "The blank only adds HfO₂ to HfO₂, which should shift nothing, yet its vacuum step lies 0.26 ± 0.05 V from that of the stack with no layer, for an unknown cause. So the zero of these shifts is unsure by about that much, and those from the blank were mostly more negative than the measured ones. This layer's mean shift is negative from the blank and positive from the stack with no layer, so the calculation doesn't show which way it moves a threshold.", "threshold_shift_of_all_cells_V": {"mean": -0.165, "standard_error": 0.072, "cells": 125, "mean_from_the_stack_with_no_layer": 0.103}, "r2SCAN": {"vacuum_step_hafnia_less_silica_eV": -0.681, "slab_gap_eV": 3.793, "highest_filled_state_shares": {"O": 0.93, "Si": 0.0, "Hf": 0.05, "In": 0.0, "Yb": 0.01}, "lowest_empty_state_shares": {"O": 0.42, "Si": 0.08, "Hf": 0.01, "In": 0.44, "Yb": 0.05}, "threshold_shift_V": -0.734, "largest_force_left_eV_per_angstrom": 0.366, "dopants": {"In": {"effective_coordination_number": 5.03, "oxygen_bond_angstrom": 2.127, "share_of_its_oxygens_on_Si": 0.42, "share_of_its_oxygens_on_Hf": 0.58}, "Yb": {"effective_coordination_number": 5.1, "oxygen_bond_angstrom": 2.226, "share_of_its_oxygens_on_Si": 0.71, "share_of_its_oxygens_on_Hf": 0.46}}, "Si_O_Si_bridges": 38, "oxygens_on_one_Si": 20, "O_O_bonds": 0}, "structure_from_the_learned_potentials": {"cell_angstrom": [10.5, 10.5, 29.0], "elements": "O O O O O Si Si O Si Si Si O Si Si O O O Si O Si Si O O Si Si Si O O O O O Si O O O O O O O O Si O O O Si O O O O O O O O Si O O O Si Si O Si Si Si O Si O Si O O O O O Hf O O O Hf O Hf O O O O O O O Hf O O O Hf Hf O O O O Hf O O O O O O Hf Hf O Hf O Hf O O Hf O O Hf Hf O O Hf O Hf O Hf O Hf O Hf O O Hf O Hf O O Hf O O O O O O O Hf Hf O O O In O Yb Yb O O O O Yb Yb O Yb In O O O Yb", "tags": "10101100000011110010110100110001001100111010000101011100101101001011011021122222121211221221222121211111111222211122211221121112221212122121121111111111111111111111", "positions_angstrom": [[9.961, 6.776, 10.053], [6.463, 9.793, 5.27], [8.349, 6.589, 12.099], [7.145, 3.904, 5.651], [9.969, 3.839, 14.231], [9.33, 0.86, 9.1], [5.062, 9.721, 6.108], [4.737, 3.018, 6.194], [2.286, 0.317, 6.188], [1.471, 7.931, 7.457], [6.609, 5.971, 8.544], [3.157, 4.156, 7.924], [2.999, 7.51, 16.045], [8.662, 6.002, 10.627], [1.38, 8.115, 9.074], [5.883, 5.743, 16.337], [5.326, 6.929, 8.169], [5.747, 4.28, 6.386], [9.84, 6.82, 14.865], [3.699, 2.698, 7.384], [9.288, 0.161, 12.191], [4.647, 1.368, 11.223], [3.79, 0.089, 5.552], [4.508, 0.352, 12.516], [8.681, 3.822, 6.219], [6.807, 9.943, 8.538], [9.745, 10.456, 10.514], [4.364, 7.49, 15.065], [4.597, 8.189, 5.999], [6.177, 4.528, 7.937], [0.676, 4.201, 8.563], [3.613, 1.703, 9.974], [8.748, 3.639, 7.839], [8.982, 10.395, 5.331], [2.159, 8.856, 15.63], [7.08, 6.14, 10.085], [1.889, 9.407, 6.9], [8.011, 6.479, 7.823], [9.903, 2.225, 9.711], [7.712, 0.76, 8.974], [2.173, 4.297, 9.227], [4.516, 2.015, 8.603], [9.073, 1.713, 12.657], [9.978, 0.842, 7.548], [9.97, 1.032, 5.932], [5.452, 10.163, 7.648], [8.366, 7.775, 5.508], [2.71, 3.111, 10.215], [2.732, 6.909, 7.205], [0.106, 10.054, 12.933], [0.962, 0.732, 5.324], [1.178, 0.495, 18.025], [1.403, 7.782, 11.628], [8.758, 0.264, 16.215], [9.45, 2.54, 5.572], [2.49, 1.681, 7.062], [6.745, 2.703, 19.554], [7.912, 9.303, 5.849], [1.082, 7.021, 10.267], [6.559, 9.031, 9.817], [9.066, 6.73, 6.563], [5.427, 6.228, 14.864], [4.341, 6.862, 6.86], [4.889, 5.607, 5.954], [8.863, 2.632, 14.031], [9.337, 5.275, 5.881], [9.74, 3.688, 9.103], [6.637, 7.071, 14.132], [0.046, 7.358, 6.893], [2.044, 5.71, 10.029], [9.055, 4.464, 10.363], [7.828, 9.237, 7.483], [9.558, 9.472, 22.19], [9.137, 7.656, 18.136], [4.08, 6.229, 19.994], [0.17, 0.722, 21.91], [6.889, 7.721, 23.28], [5.738, 2.471, 23.72], [4.298, 2.47, 22.2], [2.93, 9.463, 23.662], [6.773, 9.497, 19.874], [0.485, 5.972, 23.726], [4.575, 9.889, 16.294], [5.738, 5.975, 23.72], [10.057, 9.749, 16.166], [9.279, 2.385, 19.999], [6.89, 4.222, 23.286], [2.928, 5.966, 23.674], [4.015, 2.34, 20.106], [0.171, 4.22, 21.913], [9.555, 2.472, 22.192], [0.002, 5.982, 18.384], [2.892, 0.72, 21.715], [5.418, 4.22, 21.904], [2.929, 2.462, 23.679], [8.875, 1.562, 15.265], [9.556, 5.972, 22.188], [3.314, 2.684, 15.174], [0.486, 2.469, 23.73], [0.926, 2.184, 16.244], [9.25, 4.207, 18.014], [5.28, 9.372, 12.535], [9.003, 0.806, 17.807], [5.296, 2.97, 14.671], [5.157, 2.436, 18.294], [3.65, 7.526, 17.636], [0.0, 9.353, 18.348], [5.419, 7.718, 21.894], [4.301, 5.968, 22.199], [2.895, 7.708, 21.714], [8.177, 2.475, 23.658], [7.753, 7.733, 19.554], [9.264, 9.58, 19.96], [3.967, 9.451, 19.82], [1.638, 7.717, 23.299], [1.636, 4.217, 23.306], [8.146, 4.222, 21.701], [2.254, 6.13, 15.725], [5.201, 6.067, 18.192], [8.145, 0.726, 21.7], [6.886, 0.722, 23.283], [9.298, 5.935, 20.068], [0.136, 2.526, 18.033], [8.177, 9.472, 23.65], [2.564, 7.689, 19.572], [1.121, 7.697, 18.012], [7.819, 0.746, 19.59], [2.893, 4.209, 21.722], [0.487, 9.469, 23.727], [4.302, 9.468, 22.192], [4.213, 4.265, 18.158], [1.638, 0.718, 23.301], [6.82, 5.754, 19.367], [0.174, 7.722, 21.905], [8.099, 4.165, 19.642], [5.738, 9.472, 23.713], [8.178, 5.975, 23.652], [1.176, 4.386, 17.637], [8.148, 7.719, 21.698], [6.242, 7.865, 18.105], [4.952, 4.902, 14.082], [5.416, 0.722, 21.898], [5.227, 9.584, 18.196], [2.516, 0.735, 19.632], [3.68, 1.018, 17.972], [1.446, 9.391, 19.897], [8.046, 9.742, 12.615], [6.908, 8.339, 11.677], [2.957, 0.03, 12.812], [5.858, 9.353, 14.736], [2.622, 0.716, 16.103], [6.314, 0.721, 18.197], [1.448, 5.954, 19.797], [5.872, 2.78, 16.465], [7.44, 3.461, 14.015], [0.312, 8.557, 14.558], [1.604, 4.065, 15.494], [5.265, 1.052, 13.815], [8.456, 5.64, 14.047], [2.679, 4.233, 19.595], [2.582, 0.492, 9.872], [7.449, 9.923, 15.921], [1.455, 2.513, 19.553], [1.606, 9.88, 11.328]]}, "structure_after_r2SCAN": {"cell_angstrom": [10.5, 10.5, 29.0], "elements": "O O O O O Si Si O Si Si Si O Si Si O O O Si O Si Si O O Si Si Si O O O O O Si O O O O O O O O Si O O O Si O O O O O O O O Si O O O Si Si O Si Si Si O Si O Si O O O O O Hf O O O Hf O Hf O O O O O O O Hf O O O Hf Hf O O O O Hf O O O O O O Hf Hf O Hf O Hf O O Hf O O Hf Hf O O Hf O Hf O Hf O Hf O Hf O O Hf O Hf O O Hf O O O O O O O Hf Hf O O O In O Yb Yb O O O O Yb Yb O Yb In O O O Yb", "tags": "10101100000011110010110100110001001100111010000101011100101101001011011021122222121211221221222121211111111222211122211221121112221212122121121111111111111111111111", "positions_angstrom": [[9.936, 6.637, 9.99], [6.463, 9.793, 5.27], [8.648, 6.288, 12.262], [7.145, 3.904, 5.651], [9.511, 3.629, 13.616], [9.293, 0.824, 9.032], [5.062, 9.721, 6.108], [4.737, 3.018, 6.194], [2.286, 0.317, 6.188], [1.471, 7.931, 7.457], [6.609, 5.971, 8.544], [3.157, 4.156, 7.924], [2.547, 7.33, 15.048], [8.724, 5.852, 10.733], [1.363, 8.079, 9.104], [5.78, 5.646, 15.302], [5.326, 6.929, 8.169], [5.747, 4.28, 6.386], [9.41, 6.271, 15.068], [3.699, 2.698, 7.384], [9.114, -0.116, 11.844], [4.52, 1.481, 11.196], [3.79, 0.089, 5.552], [4.291, 0.262, 12.261], [8.681, 3.822, 6.219], [6.807, 9.943, 8.538], [9.703, 10.223, 10.218], [3.959, 7.218, 14.161], [4.597, 8.189, 5.999], [6.177, 4.528, 7.937], [0.676, 4.201, 8.563], [3.536, 1.7, 9.906], [8.748, 3.639, 7.839], [8.982, 10.395, 5.331], [1.73, 8.687, 14.685], [7.138, 6.121, 10.124], [1.889, 9.407, 6.9], [8.011, 6.479, 7.823], [9.964, 2.141, 9.656], [7.665, 0.792, 8.944], [2.162, 4.288, 9.209], [4.516, 2.015, 8.603], [8.742, 1.458, 12.008], [9.978, 0.842, 7.548], [9.97, 1.032, 5.932], [5.452, 10.163, 7.648], [8.366, 7.775, 5.508], [2.619, 3.068, 10.177], [2.732, 6.909, 7.205], [-0.043, 9.934, 12.619], [0.962, 0.732, 5.324], [0.781, 0.337, 16.996], [1.211, 7.666, 11.652], [8.358, -0.044, 15.372], [9.45, 2.54, 5.572], [2.49, 1.681, 7.062], [6.309, 2.62, 18.609], [7.912, 9.303, 5.849], [1.018, 6.931, 10.25], [6.526, 8.951, 9.7], [9.066, 6.73, 6.563], [5.05, 6.026, 13.898], [4.341, 6.862, 6.86], [4.889, 5.607, 5.954], [8.447, 2.41, 13.311], [9.337, 5.275, 5.881], [9.754, 3.618, 9.091], [6.238, 6.914, 13.166], [0.046, 7.358, 6.893], [2.063, 5.689, 10.037], [9.036, 4.325, 10.358], [7.828, 9.237, 7.483], [9.095, 9.378, 21.129], [8.642, 7.641, 17.216], [3.667, 6.126, 18.959], [-0.292, 0.628, 20.849], [6.427, 7.628, 22.22], [5.275, 2.378, 22.659], [3.836, 2.376, 21.14], [2.467, 9.37, 22.602], [6.376, 9.403, 18.842], [0.023, 5.878, 22.665], [4.042, 9.522, 15.512], [5.276, 5.881, 22.659], [9.609, 9.417, 15.245], [8.856, 2.304, 18.945], [6.427, 4.129, 22.225], [2.466, 5.873, 22.613], [3.548, 2.261, 19.076], [-0.291, 4.126, 20.852], [9.092, 2.378, 21.132], [-0.529, 5.907, 17.12], [2.43, 0.626, 20.654], [4.956, 4.126, 20.843], [2.467, 2.369, 22.618], [8.361, 1.298, 14.491], [9.094, 5.878, 21.128], [2.973, 2.56, 14.244], [0.024, 2.376, 22.669], [0.551, 1.988, 15.206], [8.738, 4.017, 16.86], [4.891, 9.268, 12.028], [8.673, 0.594, 16.896], [4.954, 2.826, 13.856], [4.726, 2.347, 17.369], [3.098, 7.12, 16.605], [-0.424, 9.244, 17.423], [4.957, 7.624, 20.834], [3.838, 5.874, 21.139], [2.433, 7.614, 20.653], [7.714, 2.382, 22.597], [7.259, 7.578, 18.552], [8.853, 9.538, 19.018], [3.537, 9.364, 18.852], [1.175, 7.624, 22.238], [1.174, 4.123, 22.245], [7.683, 4.128, 20.64], [1.604, 6.132, 14.493], [4.758, 5.907, 17.201], [7.683, 0.632, 20.64], [6.424, 0.629, 22.222], [8.846, 5.796, 18.958], [-0.285, 2.362, 16.969], [7.714, 9.379, 22.59], [2.08, 7.506, 18.524], [0.644, 7.607, 16.958], [7.42, 0.669, 18.591], [2.431, 4.116, 20.661], [0.024, 9.376, 22.666], [3.84, 9.374, 21.131], [3.738, 4.158, 17.105], [1.176, 0.624, 22.24], [6.368, 5.603, 18.328], [-0.289, 7.629, 20.844], [7.697, 4.054, 18.579], [5.276, 9.378, 22.652], [7.715, 5.882, 22.592], [0.722, 4.218, 16.579], [7.685, 7.626, 20.637], [5.681, 7.728, 17.166], [4.555, 4.718, 13.146], [4.954, 0.628, 20.838], [4.851, 9.549, 17.348], [2.093, 0.599, 18.576], [3.309, 0.902, 16.96], [1.042, 9.248, 18.88], [7.958, 9.364, 12.281], [6.602, 8.058, 11.439], [2.725, 0.099, 12.675], [5.479, 9.057, 14.181], [2.208, 0.49, 15.046], [5.918, 0.691, 17.214], [0.98, 5.838, 18.646], [5.526, 2.897, 15.628], [7.041, 3.248, 13.253], [-0.072, 7.879, 13.879], [1.197, 3.875, 14.526], [5.148, 0.779, 13.55], [7.964, 5.219, 14.066], [2.162, 4.119, 18.528], [2.591, 0.423, 9.791], [7.018, 9.622, 15.356], [1.009, 2.356, 18.491], [1.476, 9.775, 11.141]]}, "run_times": ["melt and quench of 2 cells with the learned potential PET-MAD, 64 runs (164 atoms): 4,088 to 6,541 s each on 4 vCPUs (AMD EPYC).", "r²SCAN relaxation in VASP, 127 runs (164 atoms): 902 to 9,894 s each on 16 vCPUs (AMD EPYC, Intel Xeon).", "HSE06 single point in VASP, 4 runs (164 atoms): 1,234 to 2,274 s each on 16 vCPUs (AMD EPYC).", "r²SCAN relaxation in VASP, with no result as it passed its time limit: 24,004 s on 16 vCPUs (AMD EPYC)."]}